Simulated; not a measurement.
{"formula": "Zn2InRuO6", "space_group": "C2/c", "property": "Mössbauer parameters", "of": {"nucleus": "99Ru"}, "method": {"name": "r²SCAN", "program": "dft", "known_error": "In our tests its isomer shifts missed 11 measured ones by 0.06 mm/s on average, of a range of 1.9."}, "notes": ["The parameters are for atoms at rest. Velocities are for the γ ray of 89.4 keV. The coupling is eQVzz, for the excited level's tabulated quadrupole moment Q of +231 mb (Stone, IAEA, INDC(NDS)-0833, 2021).", "The hyperfine field rests on the calculated magnetic order, leaves out its orbital and dipolar parts, which can be as large, and isn't given as a value. In our tests on two oxides, with parallel spins, it was 0.9 and 2.9 times the measured one.", "The isomer shift is against Ru metal, from the density at the nucleus by a straight line that is fitted to the measured shifts of 11 sites. Four of those are complex ions, which we calculated in salts of our own choice. We haven't compared this nucleus's calculated couplings with measured ones.", "Spin–orbit coupling is left out, which can move the gradients at and beside In. In our tests it moved some heavy elements' by next to nothing, and Bi's in Bi₂Se₃ by over half.", "The gradients are those of the magnetic state, whose order, uneven filling of the orbitals or slight distortion can give a site a gradient or an asymmetry that the structure's symmetry forbids.", "The gradient at Ru depends on how its open d shell is filled, which spin–orbit coupling, left out here, can change. In our tests on four salts of Fe with nearly degenerate d orbitals, the splittings were mostly 1.6 to 3 times too large.", "The remaining notes are on the crystal's structure and ground state.", "A non-collinear magnetic order, of which none was calculated, may be lower.", "r²SCAN can choose the wrong magnetic order, or give one to a crystal that really has none."], "caution": "The crystal's structure or ground state is in some doubt; see the notes after the results.", "values": {"sites": {"Ru": {"isomer_shift_mm_per_s": 0.02, "quadrupole_coupling_mm_per_s": -0.48, "Vzz_1e21_V_per_m2": -6.16, "asymmetry": 0.26, "Vzz_axis": "towards a neighbouring O", "contact_hyperfine_field_T": null}}}, "structure": {"cell": {"a": 9.605, "b": 9.169, "c": 5.449, "beta": 97.62}, "sites": [["Zn", "8f", 0.1819, 0.0942, 0.302], ["In", "4e", 0, 0.4104, 0.25], ["Ru", "4e", 0, 0.773, 0.25], ["O", "8f", 0.1059, 0.2443, 0.0764], ["O", "8f", 0.1126, 0.401, 0.6264], ["O", "8f", 0.1248, 0.0905, 0.6365]], "relaxed_in": "r²SCAN", "starting_structure": "a calculated one from the Alexandria database"}, "ground_state": {"method": "r²SCAN", "program": "dft", "energy_above_hull_meV_per_atom": 24, "magnetic_order": "antiferromagnetic"}, "notes_on_the_results": {"notes": ["At Ru the calculation gives a contact hyperfine field of size 47.7 T.", "By Löwdin's projections, Ru's d orbitals hold 5.93 electrons, and dxy + dx²−y² − (dxz + dyz)/2 − dz² is 0.00, with z along the axis of Vzz. These counts move charge from anions to cations, so they compare only between sites with like neighbours, and to about 0.03 electron. A positive imbalance makes Vzz more positive, but uneven p orbitals, which aren't counted, often outweigh it.", "The remaining notes are on the crystal's structure and ground state.", "Without a U, the gap in r²SCAN of a compound with moments on an open d shell can be several times too narrow.", "The ground state leaves out spin–orbit coupling, which is strong on Ru, and can change or remove the moments, and with them the order and any gap."]}, "run_times": {"this_property": ["r²SCAN single point with electric field gradients (40 atoms, 90 k-points, spin-polarised): 51 s on 16 vCPUs (AMD EPYC).", "r²SCAN single point (40 atoms, 90 k-points, spin-polarised): 74 s on 16 vCPUs (AMD EPYC).", "Together these used 33 vCPU-minutes."]}}